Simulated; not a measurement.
{"series": "on several surfaces: first HfCp(NMe₂)₃ binds at X–H and loses NMe₂ as HNMe₂; and in this step NH₃ replaces the grafted group's NMe₂ with NH₂, releasing HNMe₂", "what_changes": "the surface", "about": "These values are gathered from the members' own records, and the series may have further members that aren't given here. A pair of members is compared in the methods that have both. The methods disagree on it if two put it in opposite orders, each by more than any stated margin, and it's otherwise too close to tell if one is within that margin. Signs are counted likewise. A percentage is null where the mean size is within the margin. Agreement between methods doesn't show that they're right.", "quantities": [{"quantity": "the barrier from the lowest earlier minimum on the surface to the saddle, in eV"}, {"quantity": "the largest rise on the whole way from the reactants to the products, any desorption included, in eV"}, {"quantity": "the saddle's energy from the gas, in eV"}, {"quantity": "the adsorption energy, in eV", "methods_and_checks": ["Plane-wave PAW DFT on slabs in the DFT code, with no zero-point terms. A learned potential proposed the structures, r²SCAN+rVV10 converged them, and any other method is a single point on those. This sort of step missed our check against measurements. Against 4 measured apparent activation energies, of silanes with silica's OH and of water with Al–CH₃, with zero-point terms added, r²SCAN+rVV10 was off by 0.27 eV on average (31% of their mean size), and too low in 2. On the same structures the error was 0.26 eV (30%) in HSE06-D3(BJ), 0.28 eV (33%) in rev-vdW-DF2, 0.48 eV (56%) in RPBE. Of 5 differences over 0.3 eV between those cases, r²SCAN+rVV10 had the right sign in 3, and was off by 0.45 eV (55%) on average. One reference was measured in supercritical CO₂, and one is our slope through two measured rates. No barrier of a metal precursor, or on a nitride, was checked. As a rough test of energies, one molecule's ligand exchanges in r²SCAN+rVV10 released this share of a whole cycle's measured heat, which includes the film's condensation: 72% for Al₂O₃. RPBE has no dispersion term, so can put a state that dispersion binds, as it does a large adsorbed molecule, far too high. The methods' agreement is therefore also counted without it."], "members": [{"member": "α-cristobalite SiO₂(101) with 4.9 single silanols per nm²", "note": "Its own record lists a doubt.", "r²SCAN+rVV10": -0.74, "HSE06-D3(BJ)": -0.73, "rev-vdW-DF2": -0.7, "RPBE": -0.32, "ωB97M-V": -0.67}, {"member": "β-Si₃N₄(0001) with 6.0 NH₂ and 6.0 NH per nm²", "r²SCAN+rVV10": -0.38, "HSE06-D3(BJ)": -0.33, "rev-vdW-DF2": -0.27, "RPBE": 0.37, "ωB97M-V": -0.37}], "agreement": {"margin": 0.03, "all methods but RPBE": {"on_each_member's_sign": {"agree": 2, "disagree": 0}, "on_each_pair's_order": {"agree": 1, "disagree": 0}}, "all methods": {"on_each_member's_sign": {"agree": 1, "disagree": 1}, "on_each_pair's_order": {"agree": 1, "disagree": 0}}, "HSE06-D3(BJ) against r²SCAN+rVV10": {"on_each_member's_sign": {"agree": 2, "disagree": 0}, "on_each_pair's_order": {"agree": 1, "disagree": 0}, "mean_difference": 0.03, "mean_absolute_difference_as_percent_of_the_mean_size": 5.4, "mean_absolute_difference_in_changes_between_members_as_percent_of_their_mean_size": 11.1}, "rev-vdW-DF2 against r²SCAN+rVV10": {"on_each_member's_sign": {"agree": 2, "disagree": 0}, "on_each_pair's_order": {"agree": 1, "disagree": 0}, "mean_difference": 0.075, "mean_absolute_difference_as_percent_of_the_mean_size": 13.4, "mean_absolute_difference_in_changes_between_members_as_percent_of_their_mean_size": 19.4}, "ωB97M-V against r²SCAN+rVV10": {"on_each_member's_sign": {"agree": 2, "disagree": 0}, "on_each_pair's_order": {"agree": 1, "disagree": 0}, "mean_difference": 0.04, "mean_absolute_difference_as_percent_of_the_mean_size": 7.1, "mean_absolute_difference_in_changes_between_members_as_percent_of_their_mean_size": 16.7}, "RPBE against r²SCAN+rVV10": {"on_each_member's_sign": {"agree": 1, "disagree": 1}, "on_each_pair's_order": {"agree": 1, "disagree": 0}, "mean_difference": 0.585, "mean_absolute_difference_as_percent_of_the_mean_size": 104.5, "mean_absolute_difference_in_changes_between_members_as_percent_of_their_mean_size": 91.7}}}, {"quantity": "the reaction energy, in eV", "methods_and_checks": ["Plane-wave PAW DFT on slabs in the DFT code, with no zero-point terms. A learned potential proposed the structures, r²SCAN+rVV10 converged them, and any other method is a single point on those. This sort of step missed our check against measurements. Against 4 measured apparent activation energies, of silanes with silica's OH and of water with Al–CH₃, with zero-point terms added, r²SCAN+rVV10 was off by 0.27 eV on average (31% of their mean size), and too low in 2. On the same structures the error was 0.26 eV (30%) in HSE06-D3(BJ), 0.28 eV (33%) in rev-vdW-DF2, 0.48 eV (56%) in RPBE. Of 5 differences over 0.3 eV between those cases, r²SCAN+rVV10 had the right sign in 3, and was off by 0.45 eV (55%) on average. One reference was measured in supercritical CO₂, and one is our slope through two measured rates. No barrier of a metal precursor, or on a nitride, was checked. As a rough test of energies, one molecule's ligand exchanges in r²SCAN+rVV10 released this share of a whole cycle's measured heat, which includes the film's condensation: 72% for Al₂O₃. RPBE has no dispersion term, so can put a state that dispersion binds, as it does a large adsorbed molecule, far too high. The methods' agreement is therefore also counted without it."], "members": [{"member": "α-cristobalite SiO₂(101) with 4.9 single silanols per nm²", "note": "Its own record lists a doubt.", "r²SCAN+rVV10": -0.04, "HSE06-D3(BJ)": -0.07, "rev-vdW-DF2": -0.04, "RPBE": -0.39, "ωB97M-V": -0.05}, {"member": "β-Si₃N₄(0001) with 6.0 NH₂ and 6.0 NH per nm²", "r²SCAN+rVV10": -0.15, "HSE06-D3(BJ)": -0.18, "rev-vdW-DF2": -0.17, "RPBE": -0.56, "ωB97M-V": -0.13}], "agreement": {"margin": 0.03, "all methods but RPBE": {"on_each_member's_sign": {"agree": 2, "disagree": 0}, "on_each_pair's_order": {"agree": 1, "disagree": 0}}, "all methods": {"on_each_member's_sign": {"agree": 2, "disagree": 0}, "on_each_pair's_order": {"agree": 1, "disagree": 0}}, "HSE06-D3(BJ) against r²SCAN+rVV10": {"on_each_member's_sign": {"agree": 2, "disagree": 0}, "on_each_pair's_order": {"agree": 1, "disagree": 0}, "mean_difference": -0.03, "mean_absolute_difference_as_percent_of_the_mean_size": 31.6, "mean_absolute_difference_in_changes_between_members_as_percent_of_their_mean_size": 0.0}, "rev-vdW-DF2 against r²SCAN+rVV10": {"on_each_member's_sign": {"agree": 2, "disagree": 0}, "on_each_pair's_order": {"agree": 1, "disagree": 0}, "mean_difference": -0.01, "mean_absolute_difference_as_percent_of_the_mean_size": 10.5, "mean_absolute_difference_in_changes_between_members_as_percent_of_their_mean_size": 18.2}, "ωB97M-V against r²SCAN+rVV10": {"on_each_member's_sign": {"agree": 2, "disagree": 0}, "on_each_pair's_order": {"agree": 1, "disagree": 0}, "mean_difference": 0.005, "mean_absolute_difference_as_percent_of_the_mean_size": 15.8, "mean_absolute_difference_in_changes_between_members_as_percent_of_their_mean_size": 27.3}, "RPBE against r²SCAN+rVV10": {"on_each_member's_sign": {"agree": 2, "disagree": 0}, "on_each_pair's_order": {"agree": 1, "disagree": 0}, "mean_difference": -0.38, "mean_absolute_difference_as_percent_of_the_mean_size": 400.0, "mean_absolute_difference_in_changes_between_members_as_percent_of_their_mean_size": 54.5}}}]}